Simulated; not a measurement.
{"formula": "FeV2Te4", "space_group": "C2/m", "property": "orbital make-up of the electronic states", "method": {"name": "r²SCAN, with Löwdin's projections of the states", "program": "our DFT code", "known_error": "In our tests on 61 crystals, our DFT code and VASP agreed within 0.05 eV on a centre and 1 point on a share nine times in ten, but another choice of orbitals often changes a share by 10 to 60% of itself, and typically moves a centre by 0.1 eV, or by 0.3 for an early metal's d and 0.7 for a metal's p."}, "notes": ["Our DFT code projects the states on free atoms' orbitals, made orthogonal by Löwdin's method, and our own script averages over energy, so counts and shares are approximate.", "A shell's centre is the mean energy of the middle 80% of its filled states, over all its element's atoms, and its marks are the means around their 10% and 90% points. Its count includes its share of the bonds, so a formally empty shell has one too.", "Energies are from the Fermi level, and states are counted down to −12 eV, or −17 for V 3d, Te 5s and Te 5p. A shell may have gaps between its marks, so its centre is a mean and needn't be a level. Weight in a distant band can pull a mark far out, and the centre too.", "Densities of states are of both spins, and are converged to about 5%, except beside narrow peaks and in dips. Those at the Fermi level are averaged over about 0.1 eV, so beside a steep edge they take in its tail.", "The rest of the states lies in shells that aren't named, such as most elements' outer s, or in no orbital, as between the atoms. Most metals' empty p shells aren't projected on, so their neighbours' counts and shares take in part of that weight.", "These states are calculated without spin–orbit coupling, which would split Te 5p.", "The remaining notes are on the crystal's structure and ground state.", "r²SCAN can give a metal moments that are too large, or that the real one lacks, and can choose the wrong order.", "r²SCAN puts the magnetic metals Cr, Fe and Co too low in energy beside many of their compounds, so this crystal's energy above the hull may be too high."], "caution": "The crystal's structure or ground state is in some doubt; see the notes after the results.", "values": {"filled_shells": {"Fe 3d": {"electrons_per_atom": 6.5, "centre_eV": -3.72, "lower_mark_eV": -5.1, "upper_mark_eV": -1.0}, "V 3d": {"electrons_per_atom": 3.9, "centre_eV": -1.8, "lower_mark_eV": -4.1, "upper_mark_eV": -0.7}, "Te 5s": {"electrons_per_atom": 1.8, "centre_eV": -11.71, "lower_mark_eV": -12.6, "upper_mark_eV": -9.1}, "Te 5p": {"electrons_per_atom": 4.5, "centre_eV": -3.37, "lower_mark_eV": -5.4, "upper_mark_eV": -1.5}}, "states_at_the_fermi_level_per_eV_per_atom": 0.32, "mean_states_per_eV_per_atom_in_ranges_from_the_fermi_level": {"−1.5 to 0 eV": 0.62, "−0.3 to 0 eV": 0.15, "0 to 0.3 eV": 1.06, "0 to 1.5 eV": 0.75}, "shares_at_the_fermi_level_percent": {"V 3d": 39, "Fe 3d": 38, "Te 5p": 18, "Te 5s": 1, "the rest": 4}, "states_at_the_fermi_level_per_eV_per_atom_of_its_element": {"Fe 3d": 0.85, "V 3d": 0.44, "Te 5s": 0.007, "Te 5p": 0.099}}, "structure": {"cell": {"a": 14.235, "b": 3.995, "c": 6.814, "beta": 119.05}, "sites": [["Fe", "2a", 0, 0, 0], ["V", "4i", 0.2506, 0, 0.2081], ["Te", "4i", 0.1124, 0, 0.7698], ["Te", "4i", 0.3638, 0, 0.7017]], "relaxed_in": "r²SCAN", "starting_structure": "a calculated one from the Alexandria database"}, "ground_state": {"method": "r²SCAN", "program": "our DFT code", "energy_above_hull_meV_per_atom": 68, "magnetic_order": "ferromagnetic", "kind_of_order_is_decided_in_this_method": false}, "notes_on_the_results": {"notes": ["Within 1.5 eV of the Fermi level the density of states, per eV and atom and averaged over about 0.1 eV, is highest (1.27) at −0.85 eV. It stays above half of that from −1.23 to −0.58 eV. Within 1.5 eV of the Fermi level it is lowest (0.15) at −0.15 eV.", "The remaining notes are on the crystal's structure and ground state.", "The magnetic order is undecided, since the lowest states are too close to rank with confidence."]}, "run_times": {"this_property": ["Our DFT code, r²SCAN single point with density of states (7 atoms, 486 k-points, 3,179-point k-mesh for the density of states, spin-polarised): 3.4 min on 16 vCPUs (Intel Xeon)."]}}